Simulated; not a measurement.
{"formula": "Sr2NiRhZn6", "space_group": "Fm-3m", "property": "optical response and colour of a metal", "method": {"name": "r²SCAN", "program": "dft", "known_error": "In our tests on 21 metals, its reflectance near 633 nm missed the measured one by 4 percentage points in the median, but by 19 to 28 in copper, TiN and AuAl₂, and in an earlier test by 38 in VN."}, "notes": ["The spectrum is that of independent particles, without local fields or spin–orbit coupling. The free electrons' damping isn't calculated, but taken as 0.1 eV. The transitions between bands are smeared by 0.1 eV, and their lifetimes, which would smooth peaks and dips, are left out.", "A reflectance is a flat surface's at normal incidence, and the colour is that of its mirror reflection in daylight. They and ε are means over polarisations. The film is free-standing and has that mean ε, and the sunlight is AM1.5G. The sphere is far smaller than the wavelength, and a value for a range is a mean over photon energy. The dip is the lowest clear local minimum from 390 to 750 nm, and its place is only rough.", "The lowest plasmon is taken as the first energy at which ε₁ rises through zero with an ε₂ under 2, or under 5 if that zero is sharp. The strongest peak of energy loss can lie far higher. Over 8 eV ε₁ often grazes zero, so the plasmon can be many eV wide, and another zero could have counted. Its energy hasn't been tested against measurement."], "structure": {"cell": {"a": 9.405}, "sites": [["Sr", "8c", 0.25, 0.25, 0.25], ["Ni", "4a", 0, 0, 0], ["Rh", "4b", 0.5, 0.5, 0.5], ["Zn", "24e", 0.2437, 0, 0]], "relaxed_in": "r²SCAN", "starting_structure": "a calculated one from the Alexandria database"}, "values": {"unscreened_plasma_energy_of_free_electrons_eV": 3.74, "lowest_plasmon_eV": 12.25, "interband_onset_eV": null, "reflectance_percent": {"450 nm": 47, "550 nm": 36, "633 nm": 37, "650 nm": 38}, "permittivity_at_633_nm": {"ε1": 3.5, "ε2": 10}, "dip_in_reflectance": {"wavelength_nm": 570, "reflectance_percent": 35}, "interband_ε2": {"0.5 eV": 21, "0.75 eV": 10, "1 eV": 12, "1.25 eV": 15, "1.5 eV": 11, "2 eV": 9.7, "3 eV": 13, "5 eV": 6.3}, "colour_CIELAB": {"L*": 67, "a*": 5, "b*": -11, "C*": 12}, "sunlight_absorbed_by_an_opaque_piece_percent": 54, "daylight_through_a_10_nm_film_percent": 40, "absorption_of_a_small_sphere_in_water_um2_per_um3": {"400 to 700 nm": 15, "700 to 1350 nm": 9.3}, "mean_interband_ε2_from_800_to_2500_nm": 13}, "ground_state": {"method": "r²SCAN", "program": "dft", "energy_above_hull_meV_per_atom": 46, "magnetic_order": "none"}, "notes_on_the_results": {"notes": ["The mean ε₁ first rises through zero at 0.99 eV, but with an ε₂ of 13 that is too damped to count as a plasmon. The lowest zero that is sharp, or has little loss, is the plasmon at 12.25 eV.", "Up to 8 eV, the mean ε₂ of the transitions between bands has local peaks of 15 at 1.3 eV and 18 at 2.8 eV. It is already over 1 at 0.3 eV, the lowest energy that is looked at, so no onset is given. A clear window, in which it stays under 1 just above the plasmon, is looked for only where the plasmon lies under 5 eV.", "Between 0.5 and 5 eV, a small sphere of it in water absorbs with its most prominent peak at 2.00 eV, where its cross-section for each volume is 14 μm² per μm³ and ε is 3.7 + 9.9i. By 5 eV that cross-section has risen further, to 84. The sphere's plasmon needs ε₁ near −3.5 and a small ε₂."]}, "run_times": {"this_property": ["r²SCAN single point with independent-particle optics (10 atoms, 7×7×7 k-mesh, 144 bands, k·p interpolation between the k-points): 46 s on 4 vCPUs (AMD EPYC)."]}}